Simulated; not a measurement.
{"formula": "Rb2Li2CeS4", "space_group": "C2/m", "property": "Bader charges", "method": {"name": "r²SCAN+rVV10, with Bader's analysis of the density", "program": "our DFT code", "known_error": "In our tests on over 100 crystals, our DFT code's and VASP's mean charges of an element differed by 0.01 e in the median, and by about 0.3 e at most, in perchlorates, where our DFT code's match a calculation with all the electrons."}, "notes": ["Sites are numbered by element in the order of the structure's list, and are given only where an element's atoms differ by 0.05 e or more.", "A Bader charge is not an oxidation state: in a salt it's usually smaller, and in an alloy it also counts how the atoms share the space.", "Our own script averages the atoms' charges, and gives any maximum of the density on a bond between two like atoms of a non-metal or metalloid to those atoms.", "The remaining notes are on the crystal's structure and ground state.", "r²SCAN leaves the 4f electron of trivalent Ce at the Fermi level, which can make an insulator a metal. A partly filled 4f shell has several states in r²SCAN, and a calculation can end in one that is up to 0.1 eV per atom above the lowest.", "The gap in r²SCAN+rVV10 is typically 20 to 30% too narrow, by our tests."], "caution": "The crystal's structure or ground state is in some doubt; see the notes after the results.", "values": {"mean_charges_e": {"Rb": 0.81, "Li": 0.87, "Ce": 1.96, "S": -1.33}, "charges_of_unlike_sites_e": {"S1": -1.41, "S2": -1.24}, "mean_basin_volumes_Å3": {"Rb": 27.9, "Li": 3.5, "Ce": 18.5, "S": 34.7}}, "structure": {"cell": {"a": 14.881, "b": 4.135, "c": 7.592, "beta": 109.71}, "sites": [["Rb", "4i", 0.1382, 0, 0.5623], ["Li", "4i", 0.3182, 0, 0.0116], ["Ce", "2a", 0, 0, 0], ["S", "4i", 0.1935, 0, 0.1592], ["S", "4i", 0.4822, 0, 0.2265]], "relaxed_in": "r²SCAN+rVV10", "starting_structure": "a calculated one from the Alexandria database"}, "ground_state": {"method": "r²SCAN+rVV10", "program": "our DFT code", "energy_above_hull_meV_per_atom": 0, "magnetic_order": "none"}, "notes_on_the_results": {"notes": ["The remaining notes are on the crystal's structure and ground state.", "Its Ce comes out tetravalent, with no moment, which is doubtful in a compound without N, O, F or Cl: in our tests Ce was trivalent in all 30 such compounds that had a gap and a measured structure, though most of their formulas ask for that. So the real crystal, if it exists, may have moments on Ce, and then a narrower gap or none, whatever the method's usual error."]}, "run_times": {"this_property": ["Our DFT code, r²SCAN+rVV10 single point with Bader charges (9 atoms, 200 k-points): 18 s on 16 vCPUs (Intel Xeon)."]}}